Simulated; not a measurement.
{"formula": "TaNiAs2", "space_group": "P-3m1", "property": "orbital make-up of the electronic states", "method": {"name": "r²SCAN, with Löwdin's projections of the states", "program": "our DFT code", "known_error": "In our tests on 61 crystals, our DFT code and VASP agreed within 0.05 eV on a centre and 1 point on a share nine times in ten, but another choice of orbitals often changes a share by 10 to 60% of itself, and typically moves a centre by 0.1 eV, or by 0.3 for an early metal's d and 0.7 for a metal's p."}, "notes": ["Our DFT code projects the states on free atoms' orbitals, made orthogonal by Löwdin's method, and our own script averages over energy, so counts and shares are approximate.", "A shell's centre is the mean energy of the middle 80% of its filled states, over all its element's atoms, and its marks are the means around their 10% and 90% points. Its count includes its share of the bonds, so a formally empty shell has one too.", "Energies are from the Fermi level, and states are counted down to −12 eV, or −17 for Ta 5d, As 4s and As 4p. A shell may have gaps between its marks, so its centre is a mean and needn't be a level. Weight in a distant band can pull a mark far out, and the centre too.", "Densities of states are of both spins, and are converged to about 5%, except beside narrow peaks and in dips. Those at the Fermi level are averaged over about 0.1 eV, so beside a steep edge they take in its tail.", "The rest of the states lies in shells that aren't named, such as most elements' outer s, or in no orbital, as between the atoms. Most metals' empty p shells aren't projected on, so their neighbours' counts and shares take in part of that weight.", "These states are calculated without spin–orbit coupling, which would split Ta 5d."], "structure": {"cell": {"a": 3.526, "c": 5.875}, "sites": [["Ta", "1a", 0, 0, 0], ["Ni", "1b", 0, 0, 0.5], ["As", "2d", "1/3", "2/3", 0.2817]], "relaxed_in": "r²SCAN", "starting_structure": "a calculated one from the Alexandria database"}, "values": {"filled_shells": {"Ta 5d": {"electrons_per_atom": 4.2, "centre_eV": -3.0, "lower_mark_eV": null, "upper_mark_eV": -0.6}, "Ni 3d": {"electrons_per_atom": 8.8, "centre_eV": -2.41, "lower_mark_eV": -4.3, "upper_mark_eV": -1.0}, "As 4s": {"electrons_per_atom": 1.6, "centre_eV": -11.95, "lower_mark_eV": -13.3, "upper_mark_eV": -7.9}, "As 4p": {"electrons_per_atom": 3.6, "centre_eV": -4.32, "lower_mark_eV": -6.6, "upper_mark_eV": -1.6}}, "states_at_the_fermi_level_per_eV_per_atom": 0.49, "mean_states_per_eV_per_atom_in_ranges_from_the_fermi_level": {"−1.5 to 0 eV": 0.63, "−0.3 to 0 eV": 0.57, "0 to 0.3 eV": 0.43, "0 to 1.5 eV": 0.43}, "shares_at_the_fermi_level_percent": {"Ta 5d": 36, "Ni 3d": 33, "As 4p": 23, "As 4s": 4, "the rest": 4}, "states_at_the_fermi_level_per_eV_per_atom_of_its_element": {"Ta 5d": 0.72, "Ni 3d": 0.65, "As 4s": 0.044, "As 4p": 0.23}}, "ground_state": {"method": "r²SCAN", "program": "our DFT code", "energy_above_hull_meV_per_atom": 25, "magnetic_order": "none"}, "notes_on_the_results": {"notes": ["Part of Ta 5d lies far down, among the s bands, which pull its lower mark down to −8.2 eV, so that isn't given as a value.", "Within 1.5 eV of the Fermi level the density of states, per eV and atom and averaged over about 0.1 eV, is highest (0.84) at −1.10 eV. It stays above half of that from −2.68 to +0.18 eV, which reaches beyond those 1.5 eV. Within 1.5 eV of the Fermi level it is lowest (0.16) at +0.65 eV."]}, "run_times": {"this_property": ["Our DFT code, r²SCAN single point with density of states (4 atoms, 864 k-points, 4,851-point k-mesh for the density of states): 25 s on 4 vCPUs (AMD EPYC)."]}}